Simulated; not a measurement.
{"formula": "Rb2TiHF7", "space_group": "P2_1/m", "property": "refractive index and optical absorption", "method": {"name": "r²SCAN by independent particles, moved to HSE06's gap, without excitons, local fields, phonons or spin–orbit coupling", "program": "dft", "known_error": "In our tests on 54 crystals with direct gaps over 1.2 eV, it missed the refractive index measured below the gap by 3% on average, while Abbe numbers were about a quarter too high, and absorption near the edge was often only half the measured."}, "notes": ["The onsets share the error of HSE06's gap. We have no test on such crystals, and in our tests on other compounds of early transition metals HSE06 was usually wider than the measured gap, mostly an edge of absorption, by 0.4 to 1.0 eV.", "Coordinates of k are in the reciprocal axes of the conventional cell.", "The remaining notes are on the crystal's structure and ground state.", "The gap of a halide in r²SCAN is typically 25 to 35% too narrow, by our tests."], "values": {"refractive_index_at_long_wavelengths": 1.46, "electronic_permittivity": 2.14, "refractive_index_at_589_nm": 1.47, "refractive_index_at_589_nm_by_polarisation": {"at 3° from c": 1.46, "along b": 1.47, "nearly perpendicular to the bc plane": 1.49}, "birefringence_at_long_wavelengths": 0.029, "birefringence_at_589_nm": 0.031, "abbe_number": 62, "onset_of_direct_absorption_at_1_per_μm_eV": 7.28, "onset_above_band_gap_eV": 0.05, "onset_of_direct_absorption_at_10_per_μm_eV": 7.36, "direct_absorption_at_589_nm_per_μm": 0, "efficiency_of_an_ideal_solar_cell_0.5_μm_thick_by_direct_absorption_percent": 0.0}, "structure": {"cell": {"a": 6.512, "b": 6.108, "c": 9.057, "beta": 99.97}, "sites": [["Rb", "2e", 0.1771, 0.25, 0.1613], ["Rb", "2e", 0.7681, 0.25, 0.5117], ["Ti", "2e", 0.3076, 0.25, 0.7135], ["H", "2e", 0.6482, 0.25, 0.9485], ["F", "2e", 0.2187, 0.25, 0.5048], ["F", "2e", 0.4136, 0.25, 0.9232], ["F", "2e", 0.7966, 0.25, 0.9506], ["F", "4f", 0.1104, 0.0352, 0.73], ["F", "4f", 0.4971, 0.5335, 0.3109]], "relaxed_in": "r²SCAN", "starting_structure": "a guess, made by putting other elements into another crystal's structure, and relaxing or resizing it with learned potentials"}, "ground_state": {"method": "r²SCAN", "program": "dft", "energy_above_hull_meV_per_atom": 1, "magnetic_order": "none"}, "notes_on_the_results": {"notes": ["Every transition is moved up by 1.68 eV, which makes the least direct gap 7.24 eV, as in HSE06. That is also its band gap, to within 0.02 eV.", "The transition across r²SCAN's least direct gap, at the zone-boundary point k = (0, 0, 0.5), is weak: its Kane energy 2|p|²/m is 0.04 eV, as a mean over polarisations. Several states lie at each end, and the Kane energy is summed over those at one end. The first transition at that point whose mean Kane energy is 1 eV or more lies 0.51 eV higher.", "The polarisations' onsets lie close together: their spread, from where one reaches 1 per μm to where all do, is 0.06 eV.", "Up to 14 eV, the mean ε₂, smoothed by 0.1 eV, has peaks of 4.9 at 7.8 eV, 1.1 at 8.7 eV, 2.9 at 10.5 eV and 3.3 at 11.4 eV."]}, "run_times": {"this_property": ["HSE06 single point with band energies (22 atoms, 18 k-points, bands at 8 k-points): 32 s on 16 vCPUs (Intel Xeon).", "r²SCAN single point with independent-particle optics (22 atoms, 48 k-points, 168 bands, k·p interpolation between the k-points): 63 s on 4 vCPUs (Intel Xeon).", "r²SCAN single point with independent-particle optics (22 atoms, 48 k-points, 1 k-point for the optics, 59 empty bands): 31 s on 4 vCPUs (Intel Xeon).", "Together these used 15 vCPU-minutes."]}}